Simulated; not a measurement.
{"formula": "Ti2PdPtGe2", "space_group": "Pm", "property": "refractive index and optical absorption", "method": {"name": "r²SCAN by independent particles, moved to HSE06's gap, without excitons, local fields, phonons or spin–orbit coupling", "program": "dft", "known_error": "In our tests on 54 crystals with direct gaps over 1.2 eV, it missed the refractive index measured below the gap by 3% on average, while Abbe numbers were about a quarter too high, and absorption near the edge was often only half the measured."}, "notes": ["If p, d or f levels of Pt form a band edge, spin–orbit coupling mixes them, which can brighten a weak or forbidden transition, though not one that parity forbids.", "The onsets share the error of HSE06's gap. In our tests on nine compounds of Pd, Pt or Ir without moments, none an oxide, fluoride or chloride, HSE06 missed the measured gap by 0.3 eV on average, either way.", "The remaining notes are on the crystal's structure and ground state.", "In an intermetallic compound, boride, carbide or silicide of a transition metal, the gap in r²SCAN can be too wide as well as too narrow."], "caution": "Some of these results are doubtful; see the notes after them.", "structure": {"cell": {"a": 7.266, "b": 4.195, "c": 13.912, "beta": 100.02}, "sites": [["Ti", "1a", 0, 0, 0], ["Ti", "1a", 0.2495, 0, 0.75], ["Ti", "1a", 0.4993, 0, 0.5001], ["Ti", "1a", 0.7495, 0, 0.249], ["Ti", "1b", 0.0001, 0.5, 0.4999], ["Ti", "1b", 0.2491, 0.5, 0.249], ["Ti", "1b", 0.4994, 0.5, 0.0002], ["Ti", "1b", 0.7499, 0.5, 0.75], ["Pd", "1a", 0.187, 0, 0.5624], ["Pd", "1a", 0.6871, 0, 0.0618], ["Pd", "1a", 0.9371, 0, 0.8126], ["Pd", "1b", 0.1868, 0.5, 0.0619], ["Pt", "1a", 0.4372, 0, 0.3123], ["Pt", "1b", 0.4374, 0.5, 0.8127], ["Pt", "1b", 0.6874, 0.5, 0.5622], ["Pt", "1b", 0.9369, 0.5, 0.3123], ["Ge", "1a", 0.1249, 0, 0.3755], ["Ge", "1a", 0.3742, 0, 0.1236], ["Ge", "1a", 0.6265, 0, 0.8755], ["Ge", "1a", 0.8766, 0, 0.6258], ["Ge", "1b", 0.123, 0.5, 0.8751], ["Ge", "1b", 0.3728, 0.5, 0.6245], ["Ge", "1b", 0.6243, 0.5, 0.3746], ["Ge", "1b", 0.8741, 0.5, 0.1235]], "relaxed_in": "r²SCAN", "starting_structure": "a calculated one from the Open Quantum Materials Database"}, "values": {"refractive_index_at_long_wavelengths": 4.21, "electronic_permittivity": 17.7, "refractive_index_at_589_nm": 6.46, "refractive_index_at_589_nm_by_polarisation": {"at 3° from a": 6.45, "along b": 6.46, "nearly perpendicular to the ab plane": 6.49}, "birefringence_at_long_wavelengths": 0.004, "birefringence_at_589_nm": 0.037, "abbe_number": null, "onset_of_direct_absorption_at_1_per_μm_eV": 1.82, "onset_above_band_gap_eV": 0.64, "onset_of_direct_absorption_at_10_per_μm_eV": 2.09, "direct_absorption_at_589_nm_per_μm": 11, "efficiency_of_an_ideal_solar_cell_0.5_μm_thick_by_direct_absorption_percent": 17.4}, "ground_state": {"method": "r²SCAN", "program": "dft", "energy_above_hull_meV_per_atom": 33, "magnetic_order": "none"}, "notes_on_the_results": {"notes": ["Every transition is moved up by 0.27 eV, which makes the least direct gap 1.26 eV, as in HSE06. The band gap in HSE06 is 1.18 eV, and without phonons nothing is absorbed between the two.", "The transition across r²SCAN's least direct gap, at Γ, is forbidden or nearly so: its Kane energy 2|p|²/m is under 0.01 eV. The first transition at that point whose mean Kane energy is 1 eV or more lies 0.95 eV higher.", "Direct absorption that is under 1 per μm, but can still matter in a thick piece, begins at the least direct gap of 1.26 eV.", "The polarisations' onsets lie close together: their spread, from where one reaches 1 per μm to where all do, is 0.02 eV.", "Up to 8 eV, the mean ε₂, smoothed by 0.1 eV, has peaks of 49 at 2.5 eV, 21 at 4.5 eV and 14 at 5.6 eV.", "Light of 589 nm lies above the direct gap, so the index there is the real part of a complex one, which we haven't tested and which can change fast with the wavelength. The mean index doesn't rise from 656 nm to 486, where it is 5.61 and 4.98, so it has no Abbe number.", "Sunlight (AM1.5G) offers 41.0 mA/cm² above the band gap of 1.18 eV, of which a film 500 nm thick on a mirror, with no reflection at its front, absorbs 21.8 by direct transitions. With only the radiative loss of a perfect absorber with that gap, a film's efficiency would be 17.4%.", "Spin–orbit coupling, which is left out, narrows the least direct gap by 0.06 eV, and may move the onsets by as much."]}, "run_times": {"this_property": ["HSE06 single point with band energies (24 atoms, 40 k-points, bands at 5 k-points): 98 s on 32 vCPUs (Intel Xeon).", "r²SCAN single point with independent-particle optics (24 atoms, 84 k-points, 42-point k-mesh for the optics, 340 bands, k·p interpolation between the k-points): 1.8 min on 16 vCPUs (AMD EPYC).", "r²SCAN single point with independent-particle optics (24 atoms, 84 k-points, 1 k-point for the optics, 113 empty bands): 91 s on 16 vCPUs (Intel Xeon).", "Together these used 1.7 vCPU-hours."]}}